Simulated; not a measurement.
{"material": "TaPt₃ on β-Ga₂O₃(100)", "family": "contacts to zinc oxide and gallium oxide", "design": {"semiconductor": "beta-Ga2O3", "face": "(100)", "contact": "TaPt3"}, "name": "TaPt₃ on β-Ga₂O₃(100)", "semiconductor": "beta-Ga2O3", "semiconductor_face": "(100)", "contact": "TaPt3", "contact_structure": "relaxed from COD 1523695", "contact_space_group": "P2_1/m", "spin": "none, so any magnetic order is left out", "terminating_element": null, "segregated_element": null, "method": "Periodic cells of alternating semiconductor and contact, each with two interfaces and its own orientation of the contact, which takes the strain. The learned potential PET-MAD chose each cell's endings and arrangement. The DFT code then relaxed all but the semiconductor's middle in r²SCAN (PAW, 480 eV). A barrier joins r²SCAN's Fermi level to the bulk's HSE06 band edges through the electrostatic potential in that middle. It and the interface energy are means of the cell's two interfaces. The interface energy is against the bulk semiconductor and the strained contact, whose strain energy is the learned potential's, at the chemical potentials given, which are in the middle of any range that is left free, and against the pure element for any added atoms. That with no reservoir has each cell at the potentials that favour it least, of those that the two crystals allow. A relaxation has settled once its forces are under 0.12 eV/Å and the next step promises under 0.03 eV, or once they are under 0.35 eV/Å and two steps have gained under 0.03 eV.", "check_against_measurements": {"summary": "This method failed its comparison with measurements on such contacts. Against published electron barriers of 28 contacts on ZnO and β-Ga₂O₃, it was 0.57 eV off (root mean square), and 0.28 eV too low on average. The difference between two contacts was 0.75 eV off, which is worse than the 0.25 eV of predicting none, as it makes barriers vary with the metal far more than measured ones do. Compounds and interface energies are unchecked. That comparison came before the search was made to favour stoichiometric faces, and a rerun of most of its cases was still worse than predicting none. The calculated gaps of ZnO and β-Ga₂O₃ are only 2.50 and 4.19 eV, against a measured 3.35 (as quoted in Allen's thesis, University of Canterbury, 2008) and 4.88 (as quoted by Mock et al., Physical Review B 96, 245205, 2017), so hole barriers are probably too low. So these values are this method's, and aren't known to be a real contact's.", "properties": {}}, "notes": ["with one cell, the barrier is that of the arrangement found, and another search could give a different one", "every interface is clean and at 0 K; the search lets the outer 3 to 4 Å of each crystal mix, which for a reactive metal can take up most or all of the contact, as that may be only 11 Å thick", "the search is short and can miss the lowest arrangement, and the barriers have no image lowering or band bending", "the k-mesh is shifted to leave out the zone's centre, so states at a band's very edge aren't sampled; a negative barrier means that the Fermi level lies in the band, and its size is rough", "in choosing the cells, any more or less O than a stoichiometric face has was priced at whichever end of the semiconductor's range of chemical potentials favours it least"], "caution": "Some of these results are doubtful; see the notes after them.", "electron_barrier_eV": 0.94, "hole_barrier_eV": 3.25, "hse06_band_gap_eV": 4.19, "interface_energy_J_per_m2": 1.72, "interface_energy_with_no_reservoir_J_per_m2": 1.88, "values_are": "means over the cells", "cells_without_a_result": 0, "barrier_standard_error_eV": 0.27, "barrier_standard_error_is": "from the 0.27 eV by which such a contact's cells usually scatter", "chemical_potentials_against_the_elements_eV": {"Ga": -2.61, "O": -1.74, "Ta": -1.54, "Pt": -0.51}, "cells": [{"contact_face": "(100)", "contact_strains_percent": [4.4, -2.2], "area_angstrom2": 52.9, "formula": "Ga48O72Pt34Ta12", "electron_barrier_eV": 0.94, "hole_barrier_eV": 3.25, "interface_energy_J_per_m2": 1.72, "k_mesh": [6, 4, 1], "largest_force_eV_per_angstrom": 0.041, "relaxation_settled": true, "thickest_mixed_layer_angstrom": 0.0, "contact_atoms": 46, "contact_atoms_over_3.6_angstrom_from_the_semiconductors": 32, "structure_from_the_learned_potential": {"lattice_angstrom": [[0.0, 5.808, 0.0], [-9.115, 0.0, 0.0], [2.488, 1.413, 38.789]], "species": ["Pt", "Pt", "Pt", "Ta", "Pt", "Pt", "Pt", "Pt", "Pt", "Ta", "Pt", "Pt", "Ta", "Ga", "O", "O", "O", "Ga", "O", "O", "O", "Ga", "Ga", "Ga", "Ga", "O", "O", "O", "O", "O", "O", "Ga", "Ga", "Ga", "Ga", "Ga", "Ga", "O", "O", "O", "O", "O", "O", "O", "O", "O", "O", "O", "O", "Ga", "Ga", "Ga", "Ga", "Ga", "Ga", "O", "O", "O", "O", "O", "O", "Ga", "Ga", "Ga", "Ga", "Ga", "Ga", "O", "O", "O", "O", "O", "O", "O", "O", "O", "O", "O", "O", "Ga", "Ga", "Ga", "Ga", "Ga", "Ga", "O", "O", "O", "O", "O", "O", "Ga", "Ga", "Ga", "Ga", "Ga", "Ga", "O", "O", "O", "O", "O", "O", "O", "O", "O", "O", "O", "O", "Ga", "Ga", "Ga", "Ga", "Ga", "Ga", "O", "O", "O", "O", "O", "O", "Ga", "Ga", "Ga", "Ga", "O", "O", "O", "Ga", "O", "O", "O", "Ga", "Ta", "Pt", "Pt", "Ta", "Pt", "Pt", "Pt", "Pt", "Pt", "Ta", "Pt", "Pt", "Pt", "Ta", "Pt", "Pt", "Ta", "Pt", "Pt", "Ta", "Pt", "Pt", "Pt", "Pt", "Pt", "Pt", "Ta", "Pt", "Pt", "Ta", "Pt", "Pt", "Ta"], "cartesian_positions_angstrom": [[-1.053, 5.162, -16.03], [-1.033, 2.235, -15.991], [-7.771, 0.73, -15.577], [-7.828, 3.706, -15.606], [-5.447, 2.308, -15.247], [-5.436, 5.094, -15.231], [-2.958, 2.279, -13.975], [-2.944, 5.269, -13.968], [-0.59, 3.765, -13.618], [-0.685, 0.874, -13.409], [-7.409, 5.188, -13.268], [-7.416, 2.31, -13.352], [-5.008, 0.875, -13.09], [-3.081, 3.726, -12.029], [-0.956, 1.092, -11.491], [-4.907, 1.291, -11.225], [-4.641, 4.193, -11.046], [-9.067, 2.972, -10.925], [-1.553, 4.053, -10.934], [-7.549, 4.374, -11.0], [-7.542, 1.767, -10.882], [-6.087, 2.997, -10.721], [-1.458, 5.708, -10.088], [-7.58, 0.135, -9.986], [-4.554, 5.719, -9.952], [-2.978, 0.097, -9.111], [-0.002, 0.063, -9.011], [-0.015, 2.898, -8.986], [-6.063, 0.06, -8.967], [-3.084, 2.872, -8.929], [-6.063, 2.928, -8.857], [-1.582, 2.915, -7.95], [-7.637, 2.93, -7.861], [-4.498, 2.919, -7.833], [-3.013, 5.759, -7.044], [-0.018, 5.748, -7.034], [-6.075, 5.741, -7.011], [-1.517, 4.536, -7.051], [-7.611, 4.544, -7.008], [-4.54, 4.57, -7.021], [-7.608, 1.342, -6.906], [-1.511, 1.342, -6.906], [-4.559, 1.325, -6.872], [-3.026, 0.151, -5.06], [0.0, 0.152, -5.061], [-6.089, 0.152, -5.055], [-3.038, 2.77, -4.931], [0.0, 2.77, -4.931], [-6.076, 2.77, -4.931], [-1.519, 1.561, -4.864], [-7.596, 1.561, -4.864], [-4.557, 1.561, -4.864], [-3.038, 4.38, -4.054], [0.0, 4.38, -4.054], [-6.076, 4.38, -4.054], [-1.519, 4.423, -3.02], [-7.596, 4.423, -3.02], [-4.557, 4.423, -3.02], [-1.519, 1.426, -2.931], [-7.596, 1.426, -2.931], [-4.557, 1.426, -2.931], [0.0, 1.469, -1.897], [-6.076, 1.469, -1.897], [-3.038, 1.469, -1.897], [-1.519, 4.288, -1.087], [-7.596, 4.288, -1.087], [-4.557, 4.288, -1.087], [0.0, 3.079, -1.02], [-6.076, 3.079, -1.02], [-3.038, 3.079, -1.02], [0.0, 5.69, -0.913], [-6.076, 5.69, -0.913], [-3.038, 5.69, -0.913], [-1.519, 4.504, 0.913], [-7.596, 4.504, 0.913], [-4.557, 4.504, 0.913], [-1.519, 1.308, 1.02], [-7.596, 1.308, 1.02], [-4.557, 1.308, 1.02], [0.0, 0.099, 1.087], [-6.076, 0.099, 1.087], [-3.038, 0.099, 1.087], [-1.519, 2.918, 1.897], [-7.596, 2.918, 1.897], [-4.557, 2.918, 1.897], [0.0, 2.961, 2.931], [-6.076, 2.961, 2.931], [-3.038, 2.961, 2.931], [0.0, 5.772, 3.02], [-6.076, 5.772, 3.02], [-3.038, 5.772, 3.02], [-7.596, 0.006, 4.054], [-4.557, 0.006, 4.054], [-1.519, 0.006, 4.054], [0.0, 2.826, 4.864], [-6.076, 2.826, 4.864], [-3.038, 2.826, 4.864], [-7.596, 1.616, 4.931], [-4.557, 1.616, 4.931], [-1.519, 1.616, 4.931], [-7.598, 4.234, 5.061], [-4.569, 4.232, 5.055], [-1.504, 4.232, 5.053], [-3.042, 3.063, 6.881], [-9.1, 3.039, 6.899], [-6.08, 3.051, 6.916], [-3.047, 5.63, 6.985], [-6.085, 5.669, 7.015], [-9.106, 5.642, 7.039], [-1.524, 4.444, 7.01], [-7.578, 4.445, 7.033], [-4.584, 4.453, 7.034], [-3.092, 1.45, 7.824], [-9.074, 1.462, 7.868], [-6.014, 1.462, 7.94], [-1.536, 1.493, 8.861], [-4.51, 1.526, 8.915], [-1.535, 4.308, 8.966], [-7.576, 1.469, 8.985], [-7.592, 4.32, 9.01], [-4.618, 4.44, 9.112], [-0.015, 4.457, 9.977], [-3.045, 4.232, 9.957], [-6.135, 4.219, 10.093], [-1.511, 1.521, 10.727], [-0.051, 0.29, 10.848], [-6.042, 2.572, 10.953], [-0.045, 2.902, 11.023], [-7.643, 1.495, 10.927], [-2.95, 2.723, 11.074], [-2.686, 5.623, 11.213], [-6.641, 5.421, 11.482], [-4.512, 2.243, 12.038], [-2.59, 5.195, 13.082], [-0.189, 3.698, 13.255], [-0.196, 0.82, 13.34], [-6.916, 5.203, 13.401], [-7.012, 2.264, 13.616], [-4.664, 3.786, 13.968], [-4.642, 0.787, 13.973], [-2.166, 3.605, 15.222], [-2.158, 0.817, 15.241], [-8.892, 2.214, 15.599], [-8.95, 5.045, 15.563], [-6.572, 0.74, 15.987], [-6.554, 3.67, 16.023], [-4.216, 2.238, 16.412], [-4.188, 5.134, 16.436], [-1.742, 2.212, 17.597], [-1.735, 5.113, 17.606], [-8.496, 0.736, 17.963], [-8.485, 3.662, 18.01], [-6.14, 5.126, 18.37], [-6.147, 2.204, 18.389], [-3.817, 3.644, 18.79], [-3.807, 0.785, 18.788], [-1.31, 3.692, 19.994], [-1.301, 0.741, 19.994], [-8.087, 5.109, 20.388], [-8.091, 2.226, 20.415], [-5.736, 3.639, 20.819], [-5.748, 0.758, 20.773], [-3.379, 2.205, 21.175], [-3.379, 5.115, 21.185], [-0.929, 2.232, 22.349], [-0.902, 5.143, 22.372]]}, "structure_relaxed_in_r2scan": {"lattice_angstrom": [[0.0, 5.808, 0.0], [-9.115, 0.0, 0.0], [2.288, 1.444, 38.706]], "species": ["Pt", "Pt", "Pt", "Ta", "Pt", "Pt", "Pt", "Pt", "Pt", "Ta", "Pt", "Pt", "Ta", "Ga", "O", "O", "O", "Ga", "O", "O", "O", "Ga", "Ga", "Ga", "Ga", "O", "O", "O", "O", "O", "O", "Ga", "Ga", "Ga", "Ga", "Ga", "Ga", "O", "O", "O", "O", "O", "O", "O", "O", "O", "O", "O", "O", "Ga", "Ga", "Ga", "Ga", "Ga", "Ga", "O", "O", "O", "O", "O", "O", "Ga", "Ga", "Ga", "Ga", "Ga", "Ga", "O", "O", "O", "O", "O", "O", "O", "O", "O", "O", "O", "O", "Ga", "Ga", "Ga", "Ga", "Ga", "Ga", "O", "O", "O", "O", "O", "O", "Ga", "Ga", "Ga", "Ga", "Ga", "Ga", "O", "O", "O", "O", "O", "O", "O", "O", "O", "O", "O", "O", "Ga", "Ga", "Ga", "Ga", "Ga", "Ga", "O", "O", "O", "O", "O", "O", "Ga", "Ga", "Ga", "Ga", "O", "O", "O", "Ga", "O", "O", "O", "Ga", "Ta", "Pt", "Pt", "Ta", "Pt", "Pt", "Pt", "Pt", "Pt", "Ta", "Pt", "Pt", "Pt", "Ta", "Pt", "Pt", "Ta", "Pt", "Pt", "Ta", "Pt", "Pt", "Pt", "Pt", "Pt", "Pt", "Ta", "Pt", "Pt", "Ta", "Pt", "Pt", "Ta"], "cartesian_positions_angstrom": [[-0.931, 5.076, -15.988], [-0.943, 2.163, -15.999], [-7.662, 0.689, -15.63], [-7.738, 3.629, -15.598], [-5.344, 2.229, -15.219], [-5.345, 5.019, -15.225], [-2.88, 2.2, -13.95], [-2.849, 5.176, -13.967], [-0.524, 3.603, -13.56], [-0.622, 0.76, -13.349], [-7.349, 5.067, -13.323], [-7.336, 2.196, -13.356], [-4.959, 0.779, -13.07], [-3.048, 3.689, -12.024], [-0.916, 0.865, -11.496], [-4.925, 1.29, -11.209], [-4.636, 4.211, -11.054], [-9.01, 3.106, -11.01], [-1.6, 3.97, -10.814], [-7.499, 4.411, -10.947], [-7.536, 1.816, -10.904], [-6.06, 3.017, -10.696], [-1.468, 5.637, -10.028], [-7.586, 0.194, -9.989], [-4.567, 5.731, -9.944], [-2.998, 0.079, -9.068], [0.009, 0.064, -8.983], [0.01, 2.907, -8.991], [-6.073, 0.079, -8.944], [-3.095, 2.846, -8.885], [-6.053, 2.932, -8.83], [-1.558, 2.907, -7.978], [-7.637, 2.94, -7.864], [-4.502, 2.922, -7.8], [-3.012, 5.755, -7.045], [-0.013, 5.746, -7.033], [-6.078, 5.745, -7.009], [-1.513, 4.529, -7.047], [-7.605, 4.541, -6.972], [-4.545, 4.569, -6.976], [-7.603, 1.348, -6.88], [-1.503, 1.339, -6.889], [-4.561, 1.321, -6.841], [-3.025, 0.158, -5.037], [-0.005, 0.159, -5.038], [-6.094, 0.161, -5.029], [-3.038, 2.77, -4.931], [0.0, 2.77, -4.931], [-6.076, 2.77, -4.931], [-1.519, 1.561, -4.864], [-7.596, 1.561, -4.864], [-4.557, 1.561, -4.864], [-3.038, 4.38, -4.054], [0.0, 4.38, -4.054], [-6.076, 4.38, -4.054], [-1.519, 4.423, -3.02], [-7.596, 4.423, -3.02], [-4.557, 4.423, -3.02], [-1.519, 1.426, -2.931], [-7.596, 1.426, -2.931], [-4.557, 1.426, -2.931], [0.0, 1.469, -1.897], [-6.076, 1.469, -1.897], [-3.038, 1.469, -1.897], [-1.519, 4.288, -1.087], [-7.596, 4.288, -1.087], [-4.557, 4.288, -1.087], [0.0, 3.079, -1.02], [-6.076, 3.079, -1.02], [-3.038, 3.079, -1.02], [0.0, 5.69, -0.913], [-6.076, 5.69, -0.913], [-3.038, 5.69, -0.913], [-1.519, 4.504, 0.913], [-7.596, 4.504, 0.913], [-4.557, 4.504, 0.913], [-1.519, 1.308, 1.02], [-7.596, 1.308, 1.02], [-4.557, 1.308, 1.02], [0.0, 0.099, 1.087], [-6.076, 0.099, 1.087], [-3.038, 0.099, 1.087], [-1.519, 2.918, 1.897], [-7.596, 2.918, 1.897], [-4.557, 2.918, 1.897], [0.0, 2.961, 2.931], [-6.076, 2.961, 2.931], [-3.038, 2.961, 2.931], [0.0, 5.772, 3.02], [-6.076, 5.772, 3.02], [-3.038, 5.772, 3.02], [-7.596, 0.006, 4.054], [-4.557, 0.006, 4.054], [-1.519, 0.006, 4.054], [0.0, 2.826, 4.864], [-6.076, 2.826, 4.864], [-3.038, 2.826, 4.864], [-7.596, 1.616, 4.931], [-4.557, 1.616, 4.931], [-1.519, 1.616, 4.931], [-7.592, 4.227, 5.035], [-4.569, 4.224, 5.03], [-1.496, 4.224, 5.024], [-3.034, 3.067, 6.853], [-9.1, 3.044, 6.875], [-6.08, 3.05, 6.902], [-3.035, 5.63, 6.925], [-6.081, 5.67, 6.994], [-9.097, 5.657, 6.994], [-1.511, 4.449, 7.004], [-7.574, 4.449, 7.029], [-4.575, 4.456, 7.034], [-3.082, 1.442, 7.787], [-9.065, 1.466, 7.869], [-6.029, 1.454, 7.959], [-1.539, 1.489, 8.828], [-4.493, 1.502, 8.867], [-1.522, 4.344, 8.941], [-7.588, 1.481, 8.985], [-7.593, 4.335, 8.982], [-4.592, 4.425, 9.07], [-0.004, 4.509, 9.974], [-3.026, 4.235, 9.948], [-6.117, 4.157, 10.038], [-1.524, 1.538, 10.697], [-0.045, 0.334, 10.865], [-5.988, 2.498, 10.842], [-0.088, 2.934, 10.964], [-7.691, 1.627, 11.008], [-2.947, 2.728, 11.072], [-2.657, 5.616, 11.201], [-6.664, 5.213, 11.492], [-4.534, 2.215, 12.039], [-2.613, 5.119, 13.068], [-0.228, 3.605, 13.321], [-0.234, 0.735, 13.355], [-6.954, 5.102, 13.348], [-7.051, 2.143, 13.57], [-4.723, 3.712, 13.972], [-4.694, 0.728, 13.958], [-2.226, 3.557, 15.228], [-2.225, 0.764, 15.219], [-8.947, 2.166, 15.6], [-9.021, 5.031, 15.63], [-6.628, 0.698, 16.004], [-6.638, 3.611, 15.994], [-4.281, 2.181, 16.346], [-4.244, 5.082, 16.404], [-1.81, 2.157, 17.575], [-1.816, 5.071, 17.578], [-8.57, 0.681, 17.981], [-8.563, 3.638, 18.006], [-6.222, 5.072, 18.334], [-6.223, 2.174, 18.33], [-3.884, 3.595, 18.729], [-3.885, 0.742, 18.733], [-1.392, 3.647, 19.977], [-1.393, 0.693, 19.982], [-8.17, 5.081, 20.381], [-8.171, 2.17, 20.376], [-5.825, 3.588, 20.727], [-5.83, 0.737, 20.705], [-3.463, 2.169, 21.132], [-3.468, 5.063, 21.133], [-1.037, 2.182, 22.308], [-0.999, 5.09, 22.364]]}}], "notes_on_the_results": {"notes": ["the search could add or remove atoms at the chemical potentials given, as if from a reservoir, and the interface energy includes what that gained; had the two crystals been their only source, with pure elements left over, the same cells would give 1.88 J/m², or less if those elements reacted in turn", "the valence edge is the highest level on the k-mesh, without spin–orbit coupling, so the gap and the hole barrier may be a little over this method's converged values"]}, "run_times": ["structure search with the learned potential PET-MAD, 3 runs (166 to 192 atoms): 675 to 899 s each on 16 vCPUs (AMD EPYC).", "r²SCAN relaxation (166 atoms): 264 s on 16 vCPUs (AMD EPYC).", "r²SCAN single point (166 atoms): 1,162 s on 16 vCPUs (AMD EPYC)."]}